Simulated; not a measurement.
{"material": "amorphous SiO₂/largely crystalline HfO₂ with an oxide layer of 50% Ba and 50% Po", "family": "dipole layers between amorphous silica and largely crystalline hafnia", "design": {"dopant": "Ba", "codopant": "Po", "share": 50}, "added_cations_1e14_per_cm2": {"Ba": 3.63, "Po": 3.63}, "method": "Learned potentials made this structure. NEP89 quenched the two films, and PET-MAD relaxed them, and then, with every mass set to 25 u, melted the middle of the stack at 5000 K, held it at 3200 K for 4.5 ps, cooled it to 1400 K in 9 ps and then to 100 K, and relaxed it. r²SCAN at 500 eV (PAW, Γ point, dipole correction) then relaxed it for up to 12 steps, towards 0.12 eV/Å. Atoms tagged 0 stayed where the potentials put them, and those tagged 2 moved as one body. The undoped stacks' and crystalline oxides' values were calculated beforehand in the DFT code, with the same PAW files. A threshold shift is the vacuum step of a blank, which is the same stack with a layer of HfO₂, less this stack's.", "check_against_measurements": "This method missed its check: for six elements, differences between mean shifts were 0.32 V off, where 0.25 was allowed and predicting no change gives 0.44. That supports a large change's direction, and not its size. The other quantities are unchecked. No measured shift was compared for Ba. No measured shift was compared for Po.", "limits": "There is no silicon channel, gate metal or fixed charge, and the layer was put at the interface by hand. The potentials have no explicit long-range electrostatics. PET-MAD's energies favour large dipoles more than r²SCAN's do, so it probably exaggerates differences between layers. The slab's free faces can set its gap. The melt's height is fixed by an assumed volume for each oxide, which the added thickness mostly repeats.", "note": "This is one small glass. Its step scatters from glass to glass by 0.6 to 1.2 V, depending on the layer, so only the mean of many is a prediction. A state's shares are as the DFT code divides it among the atoms, and another division would give other shares.", "zero_of_the_shifts": "The blank only adds HfO₂ to HfO₂, which should shift nothing, yet its vacuum step lies 0.26 ± 0.05 V from that of the stack with no layer, for an unknown cause. So the zero of these shifts is unsure by about that much, and those from the blank were mostly more negative than the measured ones.", "threshold_shift_of_all_cells_V": {"mean": -1.152, "standard_error": 0.073, "cells": 127, "mean_from_the_stack_with_no_layer": -0.888}, "r2SCAN": {"vacuum_step_hafnia_less_silica_eV": -0.419, "slab_gap_eV": 3.738, "highest_filled_state_shares": {"O": 0.87, "Si": 0.0, "Hf": 0.03, "Ba": 0.01, "Po": 0.1}, "lowest_empty_state_shares": {"O": 0.5, "Si": 0.01, "Hf": 0.07, "Ba": 0.04, "Po": 0.39}, "threshold_shift_V": -0.933, "largest_force_left_eV_per_angstrom": 1.2, "dopants": {"Ba": {"effective_coordination_number": 5.17, "oxygen_bond_angstrom": 2.689, "share_of_its_oxygens_on_Si": 0.41, "share_of_its_oxygens_on_Hf": 0.47}, "Po": {"effective_coordination_number": 3.93, "oxygen_bond_angstrom": 2.109, "share_of_its_oxygens_on_Si": 0.18, "share_of_its_oxygens_on_Hf": 0.65}}, "Si_O_Si_bridges": 45, "oxygens_on_one_Si": 6, "O_O_bonds": 0}, "structure_from_the_learned_potentials": {"cell_angstrom": [10.5, 10.5, 29.0], "elements": "O O O O Si O O Si O Si O Si O O O O O Si Si O O Si Si Si O Si O O O Si O O O Si Si O O O Si O Si O O Si O Si O O Si O O O O O Si O O O O O O Si O Si Si O O O Si O O Si O O Hf O O O O O Hf O Hf Hf O O O Hf Hf O Hf Hf O O Hf Hf O O O O O O O O O Hf O O Hf Hf O O O O O O O Hf O O O Hf Hf Hf O Hf Hf O O O Hf O O O Hf O O O Hf O Hf O Hf O Ba O Ba O Po Ba Po O Po O Ba O O O Po O O O O O", "tags": "11101010110011101010101001111111010100000111000000000001100111001111000111221212221211212222211111112212122121221211212111211122221221122111212211111111111111111111", "positions_angstrom": [[2.813, 5.644, 11.356], [7.655, 8.26, 9.514], [10.028, 2.225, 11.74], [5.884, 2.443, 5.303], [0.861, 1.316, 11.42], [0.564, 1.267, 5.218], [8.23, 4.009, 11.522], [8.22, 1.629, 8.104], [8.848, 6.053, 9.15], [3.873, 5.226, 10.194], [4.979, 0.571, 7.069], [3.121, 4.092, 7.486], [7.056, 10.208, 11.432], [0.331, 8.618, 9.704], [1.28, 7.787, 12.069], [8.508, 2.124, 5.064], [9.119, 8.5, 11.712], [9.2, 8.319, 5.681], [1.357, 7.811, 8.747], [8.0, 7.351, 5.075], [5.635, 1.252, 9.391], [5.835, 0.018, 8.322], [7.552, 8.63, 11.155], [1.862, 1.843, 8.581], [3.276, 1.653, 5.435], [4.325, 7.75, 8.887], [8.404, 1.978, 9.653], [3.15, 4.963, 8.813], [0.103, 5.706, 11.256], [1.418, 6.13, 12.108], [10.138, 3.869, 9.583], [0.904, 6.243, 8.826], [7.012, 6.582, 7.352], [10.25, 5.469, 9.675], [3.934, 6.487, 5.973], [2.828, 8.1, 9.424], [9.583, 1.3, 7.3], [5.411, 6.386, 5.279], [4.66, 1.943, 6.253], [0.157, 7.94, 5.031], [6.974, 6.236, 5.75], [0.559, 10.255, 11.785], [3.22, 2.018, 9.548], [9.121, 3.06, 10.63], [1.915, 0.639, 7.489], [9.534, 1.0, 5.697], [1.792, 3.168, 7.618], [2.84, 7.321, 5.114], [8.152, 7.243, 8.312], [7.395, 0.229, 7.915], [2.162, 9.77, 5.228], [4.149, 7.168, 7.415], [7.429, 4.682, 5.432], [3.195, 5.057, 6.198], [1.643, 8.293, 5.611], [7.304, 1.654, 13.377], [4.826, 6.556, 9.928], [9.048, 9.944, 5.43], [7.467, 2.858, 7.345], [6.563, 7.698, 11.966], [4.765, 3.881, 10.525], [6.262, 0.674, 12.512], [4.41, 3.12, 7.342], [1.981, 0.748, 5.844], [4.661, 2.191, 10.284], [0.86, 1.415, 9.768], [5.235, 9.1, 8.846], [2.057, 1.808, 12.342], [7.337, 3.072, 5.737], [9.196, 7.953, 7.284], [1.437, 8.235, 7.208], [0.161, 8.778, 11.318], [2.322, 8.478, 18.584], [0.416, 0.662, 20.258], [2.21, 0.521, 23.541], [0.458, 6.919, 23.965], [7.433, 3.404, 20.213], [2.214, 9.767, 21.956], [5.498, 5.86, 18.076], [5.711, 9.775, 21.953], [9.21, 0.522, 23.539], [5.711, 7.248, 22.154], [9.12, 9.87, 19.853], [5.71, 0.524, 23.537], [2.245, 5.981, 18.128], [5.84, 8.396, 18.404], [5.71, 1.998, 22.147], [7.497, 1.977, 18.562], [7.462, 8.361, 22.437], [7.461, 4.479, 23.91], [5.71, 5.774, 23.542], [0.462, 3.107, 22.439], [3.962, 4.478, 23.913], [3.708, 7.855, 16.526], [9.301, 4.701, 19.736], [0.416, 1.95, 18.729], [7.495, 5.905, 19.69], [2.198, 3.014, 18.386], [0.746, 8.295, 16.572], [9.044, 8.479, 18.277], [0.461, 4.477, 23.91], [9.211, 7.243, 22.144], [9.243, 0.698, 18.223], [7.464, 6.921, 23.964], [7.463, 8.705, 20.384], [7.462, 3.111, 22.436], [2.211, 7.24, 22.15], [3.569, 1.05, 16.541], [3.96, 8.359, 22.44], [0.471, 7.293, 18.464], [7.461, 9.729, 23.912], [0.459, 9.727, 23.907], [7.505, 0.678, 20.105], [2.211, 1.99, 22.149], [4.074, 8.582, 20.31], [3.945, 5.804, 20.071], [3.959, 6.92, 23.969], [5.651, 4.603, 19.739], [9.212, 1.993, 22.149], [0.515, 5.832, 19.989], [4.035, 3.294, 20.197], [2.236, 4.641, 19.744], [3.96, 3.11, 22.438], [4.022, 7.247, 18.617], [7.744, 1.758, 16.33], [2.098, 9.972, 19.897], [2.21, 5.77, 23.542], [5.71, 4.526, 21.955], [3.96, 1.67, 23.965], [3.962, 9.728, 23.914], [4.079, 1.956, 18.344], [7.46, 1.672, 23.962], [9.208, 9.771, 21.954], [1.531, 0.3, 17.994], [5.788, 9.882, 19.829], [9.212, 4.52, 21.952], [0.461, 1.668, 23.968], [5.826, 0.719, 18.257], [2.419, 9.386, 16.646], [0.369, 8.569, 20.199], [9.21, 5.773, 23.536], [0.468, 3.345, 20.298], [0.462, 8.356, 22.436], [2.213, 4.519, 21.957], [3.942, 8.653, 12.937], [3.469, 3.86, 15.352], [9.604, 10.253, 15.863], [0.693, 1.945, 15.25], [2.849, 5.761, 15.335], [9.668, 3.691, 13.984], [2.585, 1.632, 14.655], [9.473, 5.923, 17.991], [7.44, 6.995, 17.958], [2.173, 10.057, 14.731], [6.293, 5.281, 12.537], [7.165, 4.115, 14.72], [9.281, 3.21, 18.36], [1.314, 5.528, 13.593], [6.286, 2.38, 15.12], [5.44, 10.435, 13.662], [5.143, 1.676, 11.759], [4.173, 6.344, 13.984], [5.74, 3.205, 18.178], [3.8, 0.57, 19.755]]}, "structure_after_r2SCAN": {"cell_angstrom": [10.5, 10.5, 29.0], "elements": "O O O O Si O O Si O Si O Si O O O O O Si Si O O Si Si Si O Si O O O Si O O O Si Si O O O Si O Si O O Si O Si O O Si O O O O O Si O O O O O O Si O Si Si O O O Si O O Si O O Hf O O O O O Hf O Hf Hf O O O Hf Hf O Hf Hf O O Hf Hf O O O O O O O O O Hf O O Hf Hf O O O O O O O Hf O O O Hf Hf Hf O Hf Hf O O O Hf O O O Hf O O O Hf O Hf O Hf O Ba O Ba O Po Ba Po O Po O Ba O O O Po O O O O O", "tags": "11101010110011101010101001111111010100000111000000000001100111001111000111221212221211212222211111112212122121221211212111211122221221122111212211111111111111111111", "positions_angstrom": [[2.66, 5.627, 11.164], [7.674, 8.285, 9.462], [10.076, 2.274, 11.746], [5.884, 2.443, 5.303], [0.878, 1.328, 11.442], [0.564, 1.267, 5.218], [8.224, 4.077, 11.25], [8.22, 1.629, 8.104], [8.844, 6.035, 9.11], [3.874, 5.228, 10.196], [4.979, 0.571, 7.069], [3.121, 4.092, 7.486], [6.995, 10.196, 11.232], [0.355, 8.67, 9.692], [1.241, 7.786, 12.081], [8.508, 2.124, 5.064], [9.126, 8.57, 11.686], [9.2, 8.319, 5.681], [1.347, 7.812, 8.743], [8.0, 7.351, 5.075], [5.655, 1.308, 9.336], [5.835, 0.018, 8.322], [7.584, 8.65, 11.081], [1.862, 1.843, 8.581], [3.276, 1.653, 5.435], [4.316, 7.746, 8.87], [8.498, 1.92, 9.642], [3.22, 4.986, 8.777], [0.017, 5.783, 11.24], [1.376, 6.114, 12.06], [10.24, 3.861, 9.55], [0.894, 6.257, 8.826], [7.012, 6.582, 7.352], [10.234, 5.466, 9.676], [3.934, 6.487, 5.973], [2.826, 8.124, 9.41], [9.583, 1.3, 7.3], [5.411, 6.386, 5.279], [4.66, 1.943, 6.253], [0.157, 7.94, 5.031], [6.974, 6.236, 5.75], [0.577, 10.262, 11.844], [3.219, 2.038, 9.51], [9.188, 3.056, 10.582], [1.915, 0.639, 7.489], [9.534, 1.0, 5.697], [1.792, 3.168, 7.618], [2.84, 7.321, 5.114], [8.152, 7.243, 8.312], [7.395, 0.229, 7.915], [2.162, 9.77, 5.228], [4.149, 7.168, 7.415], [7.429, 4.682, 5.432], [3.195, 5.057, 6.198], [1.643, 8.293, 5.611], [7.303, 1.73, 12.975], [4.811, 6.586, 9.937], [9.048, 9.944, 5.43], [7.467, 2.858, 7.345], [6.601, 7.728, 11.888], [4.767, 3.888, 10.538], [6.241, 0.674, 12.335], [4.41, 3.12, 7.342], [1.981, 0.748, 5.844], [4.653, 2.224, 10.227], [0.906, 1.369, 9.794], [5.213, 9.112, 8.87], [2.048, 1.804, 12.416], [7.337, 3.072, 5.737], [9.196, 7.953, 7.284], [1.437, 8.235, 7.208], [0.176, 8.798, 11.3], [3.345, 8.003, 17.851], [1.365, 0.164, 19.403], [3.218, -0.135, 22.762], [1.466, 6.264, 23.186], [8.433, 2.745, 19.451], [3.222, 9.112, 21.178], [6.635, 5.471, 17.501], [6.719, 9.119, 21.174], [10.218, -0.134, 22.76], [6.719, 6.592, 21.375], [10.209, 9.431, 19.056], [6.718, -0.131, 22.759], [3.216, 5.47, 17.427], [6.613, 8.074, 17.526], [6.718, 1.342, 21.369], [8.495, 1.442, 17.807], [8.47, 7.706, 21.658], [8.469, 3.824, 23.131], [6.718, 5.119, 22.763], [1.47, 2.452, 21.66], [4.97, 3.823, 23.135], [4.611, 7.186, 15.777], [10.31, 4.154, 19.014], [1.397, 1.507, 17.72], [8.51, 5.253, 19.197], [3.237, 2.545, 17.64], [1.862, 7.644, 15.793], [10.309, 8.138, 17.484], [1.469, 3.822, 23.132], [10.219, 6.587, 21.366], [10.169, 0.273, 17.43], [8.472, 6.266, 23.185], [8.463, 7.953, 19.415], [8.47, 2.456, 21.658], [3.219, 6.585, 21.372], [4.451, 0.629, 15.987], [4.968, 7.704, 21.662], [1.467, 6.788, 17.758], [8.469, 9.074, 23.133], [1.467, 9.071, 23.129], [8.48, -0.014, 19.313], [3.219, 1.335, 21.371], [5.113, 7.93, 19.584], [4.932, 5.202, 19.326], [4.967, 6.264, 23.19], [6.692, 4.098, 19.054], [10.22, 1.338, 21.371], [1.517, 5.301, 19.287], [5.048, 2.697, 19.501], [3.199, 4.098, 19.026], [4.968, 2.455, 21.66], [5.005, 6.7, 17.893], [8.518, 1.531, 15.637], [2.991, 9.473, 19.17], [3.218, 5.115, 22.764], [6.718, 3.87, 21.176], [4.968, 1.015, 23.186], [4.97, 9.073, 23.135], [5.053, 1.457, 17.772], [8.468, 1.016, 23.184], [10.216, 9.115, 21.175], [2.414, -0.312, 17.234], [6.666, 9.375, 19.041], [10.22, 3.864, 21.174], [1.469, 1.013, 23.19], [6.773, 0.31, 17.559], [3.407, 8.892, 15.955], [1.409, 8.015, 19.5], [10.218, 5.118, 22.758], [1.447, 2.773, 19.466], [1.47, 7.701, 21.657], [3.221, 3.864, 21.179], [4.087, 8.618, 12.274], [4.546, 3.798, 14.514], [10.569, 9.604, 15.146], [1.56, 1.633, 15.498], [3.486, 5.528, 14.804], [10.394, 3.446, 14.359], [3.3, 1.29, 14.303], [10.398, 5.511, 17.364], [8.438, 6.703, 17.702], [2.698, 9.805, 14.277], [6.618, 5.272, 12.556], [7.876, 4.096, 14.561], [10.25, 2.798, 17.502], [1.422, 5.426, 13.496], [6.897, 2.43, 14.891], [5.474, 10.332, 13.452], [4.972, 1.556, 11.67], [4.246, 6.332, 13.195], [6.666, 2.786, 17.436], [4.773, -0.042, 19.068]]}, "run_times": ["melt and quench of 2 cells with the learned potential PET-MAD, 64 runs (164 atoms): 2,503 to 6,316 s each on 4 vCPUs (AMD EPYC, Intel Xeon).", "r²SCAN relaxation, 127 runs (164 atoms): 469 to 2,619 s each on 16 vCPUs (AMD EPYC, Intel Xeon).", "HSE06 single point, 4 runs (164 atoms): 750 to 1,124 s each on 16 vCPUs (AMD EPYC, Intel Xeon)."]}